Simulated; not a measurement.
{"fragment": "AlH2", "formula": "AlH2", "face": "Cu(111)", "about": "Part of a network of reactions for the thermal atomic layer deposition of Cu on itself. The slab was cut from the crystal at rev-vdW-DF2's lattice (a = 3.608 Å), and is 6.2 Å thick, with its lowest 50% of atoms held. In rev-vdW-DF2's tests of this slab with Cl, CO and an adatom, a finer k-mesh than the energies' moved an energy of adsorption by up to 0.02 eV (1.4%), a wider cell (where the site was the same) by 0.03 eV (2.2%), and more held layers by 0.04 eV (3.0%), where the percentages are of those energies' mean size.", "method": "Plane-wave PAW DFT. rev-vdW-DF2 made the structures and vibrations, from starts that learned potentials proposed, and r²SCAN+rVV10, optB88-vdW and RPBE are single points on those structures. optB88-vdW is close kin to rev-vdW-DF2, so their agreement shows little, and RPBE has no dispersion, so it binds large fragments too weakly. A star marks what is adsorbed. Each fragment is alone in its cell on a clean face, where a film that grows is crowded and rough. Energies are electronic, with no zero-point energy unless they say so. The slab is Cu64, with its lowest 32 atoms held, in a cell of 0.90 nm² by 22.5 Å, with a dipole correction. Its k-mesh is 2×2 shifted for structures and 4×4 shifted for energies, which are extrapolated from a Gaussian smearing of 0.2 eV. Each energy had a search for lower electronic states. rev-vdW-DF2's also tested for a magnet, and the other methods have spin only where it found one. Free molecules and solids were relaxed in rev-vdW-DF2 too, in cells and meshes of their own, and each method has one cutoff for them and the slab. Atoms count as bonded within 1.22 times the sum of their covalent radii plus 0.1 Å, and hollows of different stacking aren't told apart. Wavenumbers are with the slab held still, so by the reduced mass the stretch of a bond to one of its atoms is too low, by up to about half where that atom is much the lighter.", "search": "The learned potential PET-MAD relaxed 32 starts, which were made by docking it at random sites. It then tried 16 changes to the lowest. Another learned potential relaxed 96 more starts. DFT relaxed 4 of the proposed structures. Its state came from none of those searches' starts, but from a second search or a saddle's descent.", "known_errors": ["Against 9 binding energies of H, O and small molecules on Ru, Rh and Ir, derived from measurements, the mean absolute error was 0.33 eV (29% of the mean size) in rev-vdW-DF2, 0.49 (43%) in r²SCAN+rVV10, 0.33 (29%) in optB88-vdW and 0.29 (25%) in RPBE. In rev-vdW-DF2, all of them were too strong. RPBE's error is mostly that of NH₃ and two alkanes, which it binds too weakly or not at all. In rev-vdW-DF2, 7 differences between them of over 0.2 eV (0.61 on average) were 25% off, and 100% had the right sign. So rev-vdW-DF2 missed our pass mark (0.2 eV and 25%, with differences under 50% off and 85% right in sign). Trends between faces are barely tested. No measured case had a halogen, a precursor or a large ligand, or was on Mo or a compound.", "In all 26 whole reactions that were checked against tabulated enthalpies (of metal halides, carbonyls and RuO₄), all four methods put the way from the gaseous precursor to the film too far uphill, by a mean 1.6 to 1.9 eV a molecule (47% to 57% of the mean size). Their spread doesn't show this error, and how it's shared among the steps is unknown.", "A random 75 early fragments were searched again, about three times as hard and from another seed. In rev-vdW-DF2 that found a state over 0.1 eV lower (3% of a mean formation energy) in 6 of them, by at most 0.8 eV. The larger ones among them had had about 50 to 65 starts on PET-MAD, where later ones have 112."], "first_starts_that_became_something_else_on_PET-MAD": {"Al* + 2 H*": 15, "AlH* + H*": 6}, "formation_energy_eV": {"reaction": "Al(solid) + H2(g) → AlH2*", "rev-vdW-DF2": -0.25, "r²SCAN+rVV10": -0.42, "optB88-vdW": -0.33, "RPBE": 0.11, "range": "0.53 eV, 191% of their mean size (0.17 eV without RPBE)", "signs": "differ, but only by RPBE's"}, "in_rev-vdW-DF2": {"bonded": "Al to 3 Cu; H to 1 Cu", "bonds_to_the_slab_Å": {"Al1–Cu(s)": [2.42, 2.44, 2.45], "H3–Cu(s)": [1.62]}, "own_bonds_Å": {"Al1–H2": 1.58, "Al1–H3": 1.8}, "bader_charge_e": 0.63, "bader_charges_e": {"Al1": 1.83, "H2": -0.68, "H3": -0.52}, "work_function_eV": {"clean": 5.02, "with_it": 4.99}, "d_band_centre_of_the_bonded_atoms_when_clean_eV": -2.44, "largest_move_of_a_slab_atom_Å": 0.1, "wavenumbers_cm-1": "101 139 281 283 366 428 1016 1380 1883", "structure_Å": "Al1 0.00 0.00 1.92; H2 -0.24 -0.17 3.48; H3 1.51 0.95 1.69; Cu(s) 1.35 0.81 0.08; Cu(s) -0.01 -1.47 -0.03; Cu(s) -1.30 0.78 -0.01"}, "doubts": ["Some of these results are doubtful; see the notes after them."], "notes_on_the_results": {"doubts": ["In DFT 1 of its 4 starts didn't stay whole, and the lowest of those became AlH* + H*, so this minimum may be a high and short-lived one, whose energy is no guide to how strongly the face binds it."]}, "run_times": ["a search for a fragment's poses with the learned potential PET-MAD (67 atoms): 222 s on 16 vCPUs (Intel Xeon).", "relaxations with a learned potential, and not DFT (67 atoms): 11 s on one shared H100.", "rev-vdW-DF2 relaxation of a slab, 5 runs (64 to 67 atoms): 30 to 818 s each on 16 vCPUs (AMD EPYC, Intel Xeon).", "rev-vdW-DF2 single point on a slab, with a search for lower electronic states, 3 runs (64 to 67 atoms): 61 to 446 s each on 16 vCPUs (AMD EPYC, Intel Xeon).", "r²SCAN+rVV10 single point on a slab, with a search for lower electronic states, 2 runs (64 to 67 atoms): 156 to 215 s each on 16 vCPUs (AMD EPYC).", "optB88-vdW single point on a slab, with a search for lower electronic states, 2 runs (64 to 67 atoms): 51 to 171 s each on 16 vCPUs (AMD EPYC, Intel Xeon).", "RPBE single point on a slab, with a search for lower electronic states, 2 runs (64 to 67 atoms): 42 to 62 s each on 16 vCPUs (AMD EPYC).", "rev-vdW-DF2 force constants of an adsorbate by finite differences in the DFT code (67 atoms): 364 s on 16 vCPUs (Intel Xeon)."]}